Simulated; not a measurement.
{"title": "CH₃F breaking its C–F bond, on bare 4H-SiC(11-20)", "sort": "an etchant's dissociation", "process": "chemical etching, by neutral molecules or atoms in a vacuum, with no ions, light or solvent", "equation": "the surface + CH₃F(g) → CH₃ (on 1 Si) + F (on 1 Si)", "notation": "A star marks an atom that is bound to the rest of the solid, a dot a dangling bond, and (g) one molecule or atom in the gas.", "surface": "bare 4H-SiC(11-20).", "molecules": ["CH₃F, fluoromethane"], "series": [{"series": "A molecule breaks one of its bonds on a bare surface (the surface: bare 4H-SiC(11-20))", "what_changes": "the etchant", "here": "CH₃F"}, {"series": "A molecule breaks one of its bonds on a bare surface (the etchant: CH₃F)", "what_changes": "the surface and its site", "here": "bare 4H-SiC(11-20)"}], "method": {"slab": "The slab was cut from the bulk crystal, with 7 atomic layers and a bare, relaxed back. The lowest 3 are held. The best arrangements from annealing with the learned potential PET-MAD-S were at most 0.01 eV lower in DFT. For this record DFT relaxed all but the 48 held atoms of the slab's 112 (Si₅₆C₅₆), in a periodic cell of 10.65 by 10.07 Å at 90° (1.07 nm²) that is 25 Å high.", "dft": "Plane-wave PAW DFT, with a cutoff of 570 eV (around which the plane waves fade out), a 2×2 mesh of k-points shifted from Γ by 0.5 and 0.5 of a step, Gaussian smearing of 0.01 eV and a dipole correction. Each gas is one molecule in a box, at the same cutoff. Structures were converged on r²SCAN+rVV10's own forces, to 0.03 eV/Å unless a doubt says otherwise, by our optimiser, in which a learned potential only chooses the next point. Each energy is then a single point with a search for lower electronic states, magnetic ones included. The values in HSE06-D3(BJ), rev-vdW-DF2 and RPBE are such single points on r²SCAN+rVV10's structures, and not those methods' own minima or saddles. RPBE has no dispersion term, so can put a state that dispersion binds, as it does a large adsorbed molecule, far too high.", "search": "Paths were searched with the potential PET-MAD (PET-MAD-S 1.6, learned from r²SCAN without spin), with D3(BJ) added. From 6 choices of reacting atoms it relaxed 107 poses with the bonds half made, tried to climb from 18 of them to saddles, and drove the bonds from 10 other starts, and found 21 paths, repeats included. The choices were of these sorts: with only F drawn to Si; with F drawn to Si and C to C; with F drawn to Si and C to Si. 3 of the lowest paths were then tried in DFT. The record gives one that runs downhill from the gas if there is one, and otherwise the lowest, preferring those without side reactions. Each saddle has a negative curvature in DFT, and was followed down on both sides. A lower path, or another reaction altogether, may exist. Any barrier between the gas and the path's start wasn't searched for in DFT. Beside those counts, a second search from 40 new starts, with another learned potential, offered DFT no further path. The lowest product was sought from poses of the whole gas, and then by 640 relaxations in another learned potential, with the fragments set down at random sites or as in like cases' products. DFT relaxed 4 of the forms that those searches gave. The times that are listed leave out those searches' runs on the potentials.", "zero_point_terms": "They are harmonic, from the vibrations of 7 atoms at and around the reacting bonds, with all the others held.", "warnings": "The optimiser's points go through the program's interface for dynamics, which can warn of a trajectory's energy whenever the search jumps to an unrelated structure. A real change of electronic state at a given structure shows against its single point, and is then listed as a doubt."}, "known_errors": ["This sort of step hasn't been checked against measurements. Where 17 saddles from the same search were set against experiments, mostly for small molecules on silicon and metals, r²SCAN+rVV10's energy from the gas was off by 0.38 eV on average (70% of their mean size), and too low in 16.", "In a random 44 steps with a whole barrier, a harder search from another seed moved that by a mean 0.04 eV (3%), and lowered no highest saddle by over 0.05 eV, but in two it found only a barrier 0.3 or 0.5 eV (5 or 48%) higher. Of eight with a partial or stray path, it lowered one by 1.05 eV (75% of those barriers' mean). Of 11 with no barrier, it gave a saddle in one. ", "Energies are electronic ones, extrapolated to no smearing, with no zero-point, thermal or entropy terms and no spin–orbit coupling. They hold for this slab and coverage, and the slab's size wasn't varied for this case.", "The usual search tries only some starts, at nearby pairs of sites, so for a dissociation it can miss a much easier route, such as an attack from another side or by a farther atom."], "doubts": ["Some of these results are doubtful; see the notes after them."], "reacting_bonds": {"mechanism_searched": "One C–F bond parts. The halves were drawn towards open atoms of the surface, but are free to end anywhere, or to part further.", "site_and_mechanism": "with only F drawn to Si", "bonds_to_break": ["F117–C113"], "pairs_that_the_search_drew_together": ["Si97–F117"]}, "outcome": "One saddle was found on the path. The lowest product found with no other bond of the gas parted is CH₃ (on 1 C) + F (on 1 Si).", "values": [{"quantity": "barrier", "definition": "The energy of the saddle less that of the path's start.", "eV": {"r²SCAN+rVV10": 0.63, "HSE06-D3(BJ)": 0.94, "rev-vdW-DF2": 0.56, "RPBE": 0.56}, "agreement": "The slab's 3 methods with dispersion span 0.38 eV, or 60% of r²SCAN+rVV10's value.", "zero_point_term_to_add_eV": {"r²SCAN+rVV10": -0.12}}, {"quantity": "saddle's energy from the gas", "definition": "The energy of the saddle less that of the reactants apart. It's negative where the saddle lies below the gas's level.", "eV": {"r²SCAN+rVV10": -0.17, "HSE06-D3(BJ)": 0.2, "rev-vdW-DF2": -0.1, "RPBE": 0.45}, "agreement": "The slab's 3 methods with dispersion disagree on the sign, and span 0.37 eV, or 218% of r²SCAN+rVV10's value. RPBE, without dispersion, has the opposite sign to r²SCAN+rVV10.", "zero_point_term_to_add_eV": {"r²SCAN+rVV10": -0.07}}, {"quantity": "reverse barrier", "definition": "The energy of the saddle less that of the path's end.", "eV": {"r²SCAN+rVV10": 3.15, "HSE06-D3(BJ)": 3.25, "rev-vdW-DF2": 2.71, "RPBE": 2.7}, "agreement": "The slab's 3 methods with dispersion span 0.54 eV, or 17% of r²SCAN+rVV10's value.", "zero_point_term_to_add_eV": {"r²SCAN+rVV10": -0.07}}, {"quantity": "adsorption energy", "definition": "The energy of the path's start less that of the reactants apart. It's negative where the gas binds, before it reacts. Only places near the reacting sites were searched.", "eV": {"r²SCAN+rVV10": -0.81, "HSE06-D3(BJ)": -0.74, "rev-vdW-DF2": -0.66, "RPBE": -0.11}, "agreement": "The slab's 3 methods with dispersion agree on the sign, and span 0.15 eV, or 19% of r²SCAN+rVV10's value. RPBE, without dispersion, has the same sign as r²SCAN+rVV10.", "zero_point_term_to_add_eV": {"r²SCAN+rVV10": 0.06}}, {"quantity": "reaction energy", "definition": "The energy of the path's end less that of the reactants apart. It's negative where the step releases energy. The product is the minimum in which this path ends, and may not be the lowest.", "eV": {"r²SCAN+rVV10": -3.32, "HSE06-D3(BJ)": -3.05, "rev-vdW-DF2": -2.81, "RPBE": -2.25}, "agreement": "The slab's 3 methods with dispersion agree on the sign, and span 0.51 eV, or 15% of r²SCAN+rVV10's value. RPBE, without dispersion, has the same sign as r²SCAN+rVV10.", "zero_point_term_to_add_eV": {"r²SCAN+rVV10": 0.0}}, {"quantity": "reaction energy to the lowest product found", "definition": "The energy of the same bond's splitting, to the lowest product of a separate search over sites and conformers, which a learned potential proposed and DFT relaxed. No path to that product was calculated. This case's series take this value. In it C113 is bonded to H116, H115, H114 and C105; F117 is bonded to Si97.", "eV": {"r²SCAN+rVV10": -4.38, "HSE06-D3(BJ)": -4.33, "rev-vdW-DF2": -4.13, "RPBE": -3.42}, "agreement": "The slab's 3 methods with dispersion agree on the sign, and span 0.25 eV, or 6% of r²SCAN+rVV10's value. RPBE, without dispersion, has the same sign as r²SCAN+rVV10."}], "states": {"about": "All of these are r²SCAN+rVV10's, unless a key names another method. An atom's number is its place in the cell, and a bonded neighbour is any atom within about 1.3 times the sum of the covalent radii, which at a saddle can be a mere contact. Energies count from the surface before the step, with any arriving gas far away. An imaginary wavenumber is from DFT's curvature along a direction that the optimiser's model gave, so its size is a lower limit. Stiff vibrations are the harmonic ones above 1300 cm⁻¹, of the atoms around the reacting bonds alone. Atoms' moments are Hirshfeld's. A slab's gap and edges are those of the whole thin slab at its k-points, surface states and underside included, so they aren't the material's own. Those points omit Γ, so they can overstate even the slab's gap, and serve only to compare states. Where a molecule has no bound empty level, its LUMO is a state of its box. The dipole is the whole cell's, and is positive where its positive end is on top.", "in_order": [{"state": "the surface before the step", "is": "a minimum", "bonded_neighbours_Å": {"Si97": "C105 1.76, C112 1.77, C95 1.85"}, "bader_charges_e": {"Si97": 2.76}, "gap_eV": {"r²SCAN+rVV10": 1.4, "HSE06-D3(BJ)": 1.97}, "band_edges_from_the_vacuum_eV": {"r²SCAN+rVV10": {"highest_filled": -5.7, "lowest_empty": -4.3}, "HSE06-D3(BJ)": {"highest_filled": -6.03, "lowest_empty": -4.05}}, "dipole_e_Å": 0.0}, {"state": "the arriving gas", "is": "a molecule of CH₃F", "lengths_Å": {"F117–C113": 1.39}, "stiff_vibrations_per_cm": [1481, 1491, 1491, 3025, 3110, 3112], "bonded_neighbours_Å": {"C113": "H115 1.09, H116 1.09, H114 1.09, F117 1.39", "F117": "C113 1.39"}, "bader_charges_e": {"C113": 0.62, "F117": -0.67}, "homo_lumo_gap_eV": {"r²SCAN+rVV10": 8.36, "HSE06-D3(BJ)": 9.09}}, {"state": "the path's start", "is": "a minimum", "energy_eV": -0.81, "lengths_Å": {"F117–C113": 1.47, "Si97–F117": 1.9}, "stiff_vibrations_per_cm": [1435, 1457, 1487, 3061, 3179, 3206], "bonded_neighbours_Å": {"Si97": "C105 1.78, C112 1.79, C95 1.87, F117 1.90", "C113": "H114 1.08, H116 1.08, H115 1.09, F117 1.47", "F117": "C113 1.47, Si97 1.90"}, "bader_charges_e": {"Si97": 2.96, "C113": 0.41, "F117": -0.74, "sum over the atoms from the gas": -0.05}, "gap_eV": {"r²SCAN+rVV10": 1.41, "HSE06-D3(BJ)": 1.99}, "dipole_e_Å": 0.58}, {"state": "the saddle", "is": "a saddle", "energy_eV": -0.17, "lengths_Å": {"F117–C113": 1.94, "Si97–F117": 1.68}, "imaginary_wavenumber_per_cm": 574, "stiff_vibrations_per_cm": [1409, 1429, 3075, 3263, 3291], "bonded_neighbours_Å": {"Si97": "F117 1.68, C112 1.80, C105 1.80, C95 1.90", "C113": "H114 1.08, H116 1.08, H115 1.08", "F117": "Si97 1.68"}, "bader_charges_e": {"Si97": 3.03, "C113": 0.08, "F117": -0.79, "sum over the atoms from the gas": -0.37}, "moments_muB": {"cell": 0.0, "C113": -0.29, "C105": 0.11}, "gap_eV": {"r²SCAN+rVV10": 0.18, "HSE06-D3(BJ)": 0.48}, "dipole_e_Å": 0.49}, {"state": "the path's end", "is": "a minimum", "energy_eV": -3.32, "lengths_Å": {"F117–C113": 3.17, "Si97–F117": 1.6}, "stiff_vibrations_per_cm": [1422, 1438, 3023, 3113, 3141], "bonded_neighbours_Å": {"Si97": "F117 1.60, C112 1.81, C105 1.84, C95 1.92", "C113": "H115 1.09, H114 1.09, H116 1.09, Si101 1.86", "F117": "Si97 1.60"}, "bader_charges_e": {"Si97": 3.06, "C113": -0.78, "F117": -0.89, "sum over the atoms from the gas": -1.56}, "moments_muB": {"cell": 2.0, "C105": 0.61, "C109": 0.57}, "gap_eV": {"r²SCAN+rVV10": 0.68, "HSE06-D3(BJ)": 1.25}, "dipole_e_Å": 0.04, "other_bonds_since_the_reactants": "Si101–C113 formed"}]}, "structures": {"about": "Positions in Å of the reacting groups and the atoms that hold them, with the vacuum along +z. The minima and saddles are r²SCAN+rVV10's. The slab is periodic in its plane, so two bonded atoms may be printed a cell apart.", "the path's start": "C95 6.21 10.69 13.76; Si97 5.20 9.98 15.16; Si101 6.90 7.44 15.00; C105 5.33 8.21 15.29; C112 3.59 10.75 15.20; C113 6.79 9.79 17.70; H114 6.80 10.40 18.60; H115 7.78 9.67 17.26; H116 6.23 8.87 17.80; F117 6.04 10.61 16.74", "the saddle": "C95 6.21 10.69 13.75; Si97 5.24 10.03 15.25; Si101 6.91 7.45 14.99; C105 5.34 8.23 15.26; C112 3.58 10.74 15.19; C113 6.97 9.47 17.90; H114 6.81 10.19 18.69; H115 7.91 9.50 17.35; H116 6.34 8.60 17.84; F117 6.04 10.59 16.62", "the path's end": "C95 6.21 10.68 13.76; Si97 5.26 10.08 15.31; Si101 7.11 7.55 15.35; C105 5.41 8.26 15.12; C112 3.58 10.74 15.19; C113 7.83 7.94 17.02; H114 8.03 9.01 17.11; H115 8.75 7.39 17.19; H116 7.09 7.66 17.77; F117 6.02 10.52 16.64"}, "notes_on_the_results": {"doubts": ["Another proposed path, which might be lower, came to nothing in DFT. It reacted in another way first.", "The total spin changes between the saddle and the path's end. The crossing between the spin states wasn't calculated, and may lie higher or slow the step.", "The program warned of the electronic state or energy of the path's end (changed order)."]}, "run_times": ["search for the step's paths with the learned potential PET-MAD and D3(BJ) (117 atoms): 2,672 s on 16 vCPUs (AMD EPYC).", "starts for a second search with the learned potential PET-MAD and D3(BJ) (117 atoms): 233 s on 8 vCPUs (Intel Xeon).", "searches for saddles and their ends with a learned potential, and not DFT (117 atoms): 49 s on one shared H100.", "r²SCAN+rVV10 relaxation, with the learned potential PET-MAD choosing the steps, 9 runs (112 to 117 atoms): 54 to 159 s each on 16 vCPUs (AMD EPYC, AMD EPYC 9755, Intel Xeon, Intel Xeon 6975P-C).", "r²SCAN+rVV10 single point, with a search for lower electronic states, 15 runs (112 to 117 atoms): 85 to 483 s each on 16 vCPUs (AMD EPYC, AMD EPYC 9755, Intel Xeon).", "r²SCAN+rVV10 relaxation of a molecule in the DFT code, with the learned potential PET-MAD choosing the steps (5 atoms): 12 s on 8 vCPUs (AMD EPYC).", "r²SCAN+rVV10 single point of a molecule in the DFT code, with a search for lower electronic states (5 atoms): 22 s on 8 vCPUs (AMD EPYC).", "r²SCAN+rVV10 search for saddles and their ends in the DFT code, with the learned potential PET-MAD choosing the steps, 2 runs (117 atoms): 1,130 to 24,263 s each on 16 vCPUs (AMD EPYC).", "rev-vdW-DF2 single point, with a search for lower electronic states, 2 runs (112 to 117 atoms): 64 to 119 s each on 16 vCPUs (AMD EPYC, AMD EPYC 9755).", "RPBE single point, with a search for lower electronic states, 2 runs (112 to 117 atoms): 58 to 108 s each on 16 vCPUs (AMD EPYC 9755, Intel Xeon).", "HSE06-D3(BJ) single point, with a search for lower electronic states (117 atoms): 24 s on one H100.", "ωB97M-V single point, with a search for lower electronic states (117 atoms): 50 s on one H100.", "rev-vdW-DF2 single point of a molecule in the DFT code, with a search for lower electronic states (5 atoms): 15 s on 8 vCPUs (AMD EPYC).", "RPBE single point of a molecule in the DFT code, with a search for lower electronic states (5 atoms): 9 s on 8 vCPUs (AMD EPYC).", "HSE06-D3(BJ) single point of a molecule in the DFT code, with a search for lower electronic states (5 atoms): 16 s on 8 vCPUs (AMD EPYC).", "HSE06-D3(BJ) single point, with a search for lower electronic states (112 atoms): 342 s on 16 vCPUs (AMD EPYC).", "rev-vdW-DF2 single points on 3 structures in the DFT code, with a search for lower electronic states (117 atoms): 442 s on 16 vCPUs (Intel Xeon).", "RPBE single points on 3 structures in the DFT code, with a search for lower electronic states (117 atoms): 421 s on 16 vCPUs (Intel Xeon).", "HSE06-D3(BJ) single points on 3 structures in the DFT code, with a search for lower electronic states (117 atoms): 2,139 s on 16 vCPUs (AMD EPYC).", "r²SCAN+rVV10 force constants by finite differences in the DFT code, 4 runs (112 to 117 atoms): 160 to 3,719 s each on 16 vCPUs (AMD EPYC 9755, Intel Xeon).", "r²SCAN+rVV10 force constants by finite differences in the DFT code (5 atoms): 70 s on 8 vCPUs (AMD EPYC)."]}